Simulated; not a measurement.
{"formula": "NbNiRu", "space_group": "Amm2", "property": "plasma frequency and Fermi velocity", "method": {"name": "r²SCAN", "program": "The DFT code and BoltzTraP2 26.3.1", "known_error": "In our tests on 28 metals, its plasma frequencies missed the measured ones by 13% in the median and were mostly too high, most of all in the magnets Fe and FeSn, at 1.7 and 2.6 times the measured."}, "notes": ["BoltzTraP2 interpolated the bands from 375 irreducible k-points. The sums over the Fermi surface are at 300 K, without spin–orbit coupling. The plasma frequency is Drude's, unscreened. All electrons are taken to have one mean free path λ, which isn't calculated. Correlations that make electrons heavier are left out."], "structure": {"cell": {"a": 3.648, "b": 3.902, "c": 11.734}, "sites": [["Nb", "2a", 0, 0, 0], ["Nb", "2a", 0, 0, 0.3072], ["Ni", "2a", 0, 0, 0.6481], ["Ni", "2b", 0.5, 0, 0.4883], ["Ru", "2b", 0.5, 0, 0.1518], ["Ru", "2b", 0.5, 0, 0.8208]], "relaxed_in": "r²SCAN", "starting_structure": "a calculated one from the Alexandria database"}, "values": {"plasma_frequency_eV": 3.49, "rms_fermi_velocity_1e5_m_per_s": 3.32, "resistivity_times_mean_free_path_1e-16_ohm_m2": 15.1, "lowest_plasma_frequency_eV": 2.84, "highest_plasma_frequency_eV": 4.05, "resistivity_times_mean_free_path_along_best_axis_1e-16_ohm_m2": 11.9, "resistivity_times_mean_free_path_along_worst_axis_1e-16_ohm_m2": 21.5}, "ground_state": {"method": "r²SCAN", "program": "dft", "energy_above_hull_meV_per_atom": 51, "magnetic_order": "none"}, "notes_on_the_results": {"notes": ["The plasma frequency is 4.05 eV along b, 3.47 along a and 2.84 along c, with a root mean square of 3.49. On their own k-mesh, these sums have 0.59 states per eV and atom at the Fermi level.", "The resistivity times λ is 11.9 × 10⁻¹⁶ Ω m² along b, 14.6 along a and 21.5 along c, with a harmonic mean of 15.1."]}, "run_times": {"this_property": ["r²SCAN single point with band energies, 3 runs (6 atoms, 540 k-points): from 36 s (bands at 156 k-points) to 60 s (bands at 320 k-points) on 4 vCPUs (Intel Xeon), summing to 2.5 min.", "BoltzTraP2, band interpolation and Boltzmann transport, 2 runs (6 atoms, 6 bands): 4 s (156 irreducible k-points) and 7 s (375 irreducible k-points) on 4 vCPUs (AMD EPYC).", "Together these used 11 vCPU-minutes."]}}